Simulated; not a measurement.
{"formula": "Rb3KF6", "space_group": "C2/m", "property": "refractive index and optical absorption", "method": {"name": "r²SCAN by independent particles, moved to HSE06's gap, without excitons, local fields, phonons or spin–orbit coupling", "program": "dft", "known_error": "We have no test on magnets, and in our tests on 54 other crystals with direct gaps over 1.2 eV, it missed the refractive index measured below the gap by 3% on average."}, "notes": ["The onsets share the error of HSE06's gap. We have no test on such magnets, and in our tests on 44 magnetic insulators of 3d metals HSE06 missed the measured gap by 0.7 eV on average.", "Coordinates of k are in the reciprocal axes of the conventional cell.", "The remaining notes are on the crystal's structure and ground state.", "Where the moments lie on non-metals, the gap in r²SCAN can be far narrower than a hybrid functional's.", "r²SCAN can choose the wrong magnetic order, or give one to a crystal that really has none."], "caution": "Some of these results are doubtful; see the notes after them.", "values": {"refractive_index_at_long_wavelengths": 1.43, "electronic_permittivity": 2.05, "refractive_index_at_589_nm": 1.46, "refractive_index_at_589_nm_by_polarisation": {"at 56° from a": 1.35, "at 15° from c": 1.36, "along b": 1.64}, "birefringence_at_long_wavelengths": 0.236, "birefringence_at_589_nm": 0.283, "abbe_number": 21, "onset_of_direct_absorption_at_1_per_μm_eV": 3.17, "onset_above_band_gap_eV": 0.21, "onset_of_direct_absorption_at_10_per_μm_eV": 4.52, "direct_absorption_at_589_nm_per_μm": 0, "efficiency_of_an_ideal_solar_cell_0.5_μm_thick_by_direct_absorption_percent": 1.6}, "structure": {"cell": {"a": 9.42, "b": 9.132, "c": 7.039, "beta": 131.23}, "sites": [["Rb", "2a", 0, 0, 0], ["Rb", "4h", 0, 0.2854, 0.5], ["K", "2b", 0, 0.5, 0], ["F", "4i", 0.2982, 0, 0.5124], ["F", "8j", 0.247, 0.1454, 0.9735]], "relaxed_in": "r²SCAN", "starting_structure": "a calculated one from the Alexandria database"}, "ground_state": {"method": "r²SCAN", "program": "dft", "energy_above_hull_meV_per_atom": 75, "magnetic_order": "antiferromagnetic"}, "notes_on_the_results": {"notes": ["Every transition is moved up by 1.88 eV, which makes the least direct gap 2.96 eV, as in HSE06. That is also its band gap.", "The transition across r²SCAN's least direct gap, at a point near k = (0.24, 0.61, −0.12), is forbidden or nearly so: its Kane energy 2|p|²/m is under 0.01 eV. No transition at that point up to 3.0 eV higher has a mean Kane energy of 1 eV.", "Some polarisation reaches 1 per μm at 2.98 eV, and at 3.21 eV all of them do, a spread of 0.22 eV. The first polarisation lies nearly perpendicular to the ab plane and the last along b, 90° apart. In between, the strongest absorption falls back to 0.61 per μm, at 3.10 eV.", "Up to 10 eV, the mean ε₂, smoothed by 0.1 eV, has peaks of 2.8 at 4.7 eV and 2.9 at 5.8 eV.", "Sunlight (AM1.5G) offers 2.1 mA/cm² above the band gap of 2.96 eV, of which a film 500 nm thick on a mirror, with no reflection at its front, absorbs 0.7. With only the radiative loss of a perfect absorber with that gap, a film's efficiency would be 1.6%. That is as uncertain as the absorption near the edge.", "The shift exceeds the gap that it corrects, so the strength of the absorption near the edge is uncertain. Where that absorption is strong, the index is uncertain too, even at long wavelengths. In a magnet one shift for all transitions is crude, and those within an ion's own shell, which colour many such crystals, are missing."]}, "run_times": {"this_property": ["HSE06 single point with band energies (10 atoms, 32 k-points, bands at 5 k-points, spin-polarised): 20 s on 16 vCPUs (AMD EPYC).", "r²SCAN single point with independent-particle optics (10 atoms, 168 k-points, 84-point k-mesh for the optics, 82 bands, k·p interpolation between the k-points, spin-polarised): 20 s on 16 vCPUs (AMD EPYC).", "r²SCAN single point with independent-particle optics (10 atoms, 168 k-points, 1 k-point for the optics, 16 empty bands, spin-polarised): 14 s on 16 vCPUs (AMD EPYC).", "Together these used 14 vCPU-minutes."]}}